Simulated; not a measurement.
{"series": "Hf0.5Zr0.5O2 with 2 X on cation sites, in a cell of 32 formula units, as a (001) film at 0% strain", "what_changes": "the element X", "about": "These values are gathered from the members' own records, and the series may have further members that aren't given here. A pair of members is compared in the methods that have both. The methods disagree on it if two put it in opposite orders, each by more than any stated margin, and it's otherwise too close to tell if one is within that margin. Signs are counted likewise. A percentage is null where the mean size is within the margin. Agreement between methods doesn't show that they're right.", "quantities": [{"quantity": "the monoclinic (P2₁/c) phase's energy over that of the polar phase in the film's named orientation, in meV per formula unit", "methods_and_checks": ["DFT, from structures that the learned potential PET-MAD proposed. Each semilocal functional has its own relaxations, and any other method is a single point on those of r²SCAN+rVV10. A film is a bulk cell, strained from its own composition's stress-free polar phase. This phase takes its lowest orientation on that plane in r²SCAN+rVV10, while the polar one that it's set against isn't turned. The other methods mostly keep that orientation, which needn't be their lowest. The nearest checks against measurements follow, for r²SCAN+rVV10. The tetragonal phase's energy over the monoclinic's at 0 K, against the heats of that change in hot HfO2 and ZrO2: 28% too high on 2 values (mark 30%); the change is 98% off. This missed our marks. Whether the dopants with which one lab found a high remanent polarisation (Y, La, Sr, Ba, Nd, Sm and Er) favour polar over monoclinic HfO2, at 6.25%, more than those with a low one (Al, Ga, In, Mg, Co and Ni): 42 of 42 pairs go the right way. This met our marks. The order within either group wasn't tested. Which way HfO2's phases move with more Y, Sr, Ba, Mg or Ce, against experiment: 5 of 6 go the right way. This met our marks. The wrong one is Mg's."], "members": [{"member": "Si", "note": "No value, as the polar phase distorted past our own limits for counting it as that phase, or changed its variant."}, {"member": "Ge", "r²SCAN+rVV10": -15.4, "r²SCAN": -23.7, "PBEsol": -34.4, "LDA": -27.9, "HSE06": -34.4}, {"member": "Ce", "r²SCAN+rVV10": -19.1, "r²SCAN": -33.4, "PBEsol": -36.1, "LDA": -24.0, "HSE06": -42.3}, {"member": "Ti", "r²SCAN+rVV10": -36.7, "r²SCAN": -48.7, "PBEsol": -53.6, "LDA": -43.4, "HSE06": -57.2}, {"member": "Sn", "r²SCAN+rVV10": -28.7, "r²SCAN": -41.2, "PBEsol": -44.5, "LDA": -34.0, "HSE06": -49.3}], "agreement": {"margin": 2.0, "all methods": {"on_each_member's_sign": {"agree": 4, "disagree": 0}, "on_each_pair's_order": {"agree": 5, "disagree": 1}}, "r²SCAN against r²SCAN+rVV10": {"on_each_member's_sign": {"agree": 4, "disagree": 0}, "on_each_pair's_order": {"agree": 6, "disagree": 0}, "mean_difference": -11.8, "mean_absolute_difference_as_percent_of_the_mean_size": 47.1, "mean_absolute_difference_in_changes_between_members_as_percent_of_their_mean_size": 25.2}, "PBEsol against r²SCAN+rVV10": {"on_each_member's_sign": {"agree": 4, "disagree": 0}, "on_each_pair's_order": {"agree": 5, "disagree": 0, "too_close_to_tell": 1}, "mean_difference": -17.2, "mean_absolute_difference_as_percent_of_the_mean_size": 68.8, "mean_absolute_difference_in_changes_between_members_as_percent_of_their_mean_size": 13.2}, "LDA against r²SCAN+rVV10": {"on_each_member's_sign": {"agree": 4, "disagree": 0}, "on_each_pair's_order": {"agree": 5, "disagree": 1}, "mean_difference": -7.35, "mean_absolute_difference_as_percent_of_the_mean_size": 29.4, "mean_absolute_difference_in_changes_between_members_as_percent_of_their_mean_size": 32.9}, "HSE06 against r²SCAN+rVV10": {"on_each_member's_sign": {"agree": 4, "disagree": 0}, "on_each_pair's_order": {"agree": 6, "disagree": 0}, "mean_difference": -20.8, "mean_absolute_difference_as_percent_of_the_mean_size": 83.4, "mean_absolute_difference_in_changes_between_members_as_percent_of_their_mean_size": 17.3}}}, {"quantity": "the tetragonal (P4₂/nmc) phase's energy over that of the polar phase in the film's named orientation, in meV per formula unit", "methods_and_checks": ["DFT, from structures that the learned potential PET-MAD proposed. Each semilocal functional has its own relaxations, and any other method is a single point on those of r²SCAN+rVV10. A film is a bulk cell, strained from its own composition's stress-free polar phase. This phase takes its lowest orientation on that plane in r²SCAN+rVV10, while the polar one that it's set against isn't turned. The other methods mostly keep that orientation, which needn't be their lowest. The nearest checks against measurements follow, for r²SCAN+rVV10. The tetragonal phase's energy over the monoclinic's at 0 K, against the heats of that change in hot HfO2 and ZrO2: 28% too high on 2 values (mark 30%); the change is 98% off. This missed our marks. Whether the dopants with which one lab found a high remanent polarisation (Y, La, Sr, Ba, Nd, Sm and Er) favour polar over monoclinic HfO2, at 6.25%, more than those with a low one (Al, Ga, In, Mg, Co and Ni): 42 of 42 pairs go the right way. This met our marks. The order within either group wasn't tested. Which way HfO2's phases move with more Y, Sr, Ba, Mg or Ce, against experiment: 5 of 6 go the right way. This met our marks. The wrong one is Mg's."], "members": [{"member": "Si", "note": "No value, as the polar phase distorted past our own limits for counting it as that phase, or changed its variant."}, {"member": "Ge", "note": "Its own record lists a doubt. The cell that is listed as tetragonal is so only on average. It has distorted with the cell's own period, and only 53% of the Hf and Zr that could have eight bonds keep them. An undistorted tetragonal phase would lie higher.", "r²SCAN+rVV10": 4.8, "r²SCAN": 4.5, "PBEsol": 7.2, "LDA": 3.3, "HSE06": 1.3}, {"member": "Ce", "note": "Its own record lists a doubt. In r²SCAN, the tetragonal phase relaxed to a structure nearer to the monoclinic phase.", "r²SCAN+rVV10": 47.3, "PBEsol": 43.7, "LDA": 34.9, "HSE06": 47.8}, {"member": "Ti", "r²SCAN+rVV10": 41.5, "r²SCAN": 38.5, "PBEsol": 40.1, "LDA": 38.7, "HSE06": 36.1}, {"member": "Sn", "r²SCAN+rVV10": 53.2, "r²SCAN": 52.2, "PBEsol": 50.4, "LDA": 44.3, "HSE06": 49.9}], "agreement": {"margin": 2.0, "all methods": {"on_each_member's_sign": {"agree": 3, "disagree": 0, "too_close_to_tell": 1}, "on_each_pair's_order": {"agree": 5, "disagree": 1}}, "PBEsol against r²SCAN+rVV10": {"on_each_member's_sign": {"agree": 4, "disagree": 0}, "on_each_pair's_order": {"agree": 6, "disagree": 0}, "mean_difference": -1.35, "mean_absolute_difference_as_percent_of_the_mean_size": 6.9, "mean_absolute_difference_in_changes_between_members_as_percent_of_their_mean_size": 12.8}, "LDA against r²SCAN+rVV10": {"on_each_member's_sign": {"agree": 4, "disagree": 0}, "on_each_pair's_order": {"agree": 5, "disagree": 1}, "mean_difference": -6.4, "mean_absolute_difference_as_percent_of_the_mean_size": 17.4, "mean_absolute_difference_in_changes_between_members_as_percent_of_their_mean_size": 25.7}, "HSE06 against r²SCAN+rVV10": {"on_each_member's_sign": {"agree": 3, "disagree": 0, "too_close_to_tell": 1}, "on_each_pair's_order": {"agree": 6, "disagree": 0}, "mean_difference": -2.93, "mean_absolute_difference_as_percent_of_the_mean_size": 8.7, "mean_absolute_difference_in_changes_between_members_as_percent_of_their_mean_size": 11.9}, "r²SCAN against r²SCAN+rVV10": {"on_each_member's_sign": {"agree": 3, "disagree": 0}, "on_each_pair's_order": {"agree": 3, "disagree": 0}, "mean_difference": -1.43, "mean_absolute_difference_as_percent_of_the_mean_size": 4.3, "mean_absolute_difference_in_changes_between_members_as_percent_of_their_mean_size": 5.6}}}, {"quantity": "the best-oriented polar phase's energy over that of the polar phase in the film's named orientation, in meV per formula unit", "methods_and_checks": ["DFT, from structures that the learned potential PET-MAD proposed. Each semilocal functional has its own relaxations, and any other method is a single point on those of r²SCAN+rVV10. A film is a bulk cell, strained from its own composition's stress-free polar phase. This phase takes its lowest orientation on that plane in r²SCAN+rVV10, while the polar one that it's set against isn't turned. The other methods mostly keep that orientation, which needn't be their lowest. The nearest checks against measurements follow, for r²SCAN+rVV10. The tetragonal phase's energy over the monoclinic's at 0 K, against the heats of that change in hot HfO2 and ZrO2: 28% too high on 2 values (mark 30%); the change is 98% off. This missed our marks. Whether the dopants with which one lab found a high remanent polarisation (Y, La, Sr, Ba, Nd, Sm and Er) favour polar over monoclinic HfO2, at 6.25%, more than those with a low one (Al, Ga, In, Mg, Co and Ni): 42 of 42 pairs go the right way. This met our marks. The order within either group wasn't tested. Which way HfO2's phases move with more Y, Sr, Ba, Mg or Ce, against experiment: 5 of 6 go the right way. This met our marks. The wrong one is Mg's."], "members": [{"member": "Si", "note": "No value, as the polar phase distorted past our own limits for counting it as that phase, or changed its variant."}, {"member": "Ge", "r²SCAN+rVV10": 0.0, "r²SCAN": 0.0, "PBEsol": 0.0, "LDA": 0.0, "HSE06": 0.0}, {"member": "Ce", "r²SCAN+rVV10": 0.0, "r²SCAN": 0.0, "PBEsol": 0.0, "LDA": 0.0, "HSE06": 0.0}, {"member": "Ti", "r²SCAN+rVV10": 0.0, "r²SCAN": 0.0, "PBEsol": 0.0, "LDA": 0.0, "HSE06": 0.0}, {"member": "Sn", "r²SCAN+rVV10": 0.0, "r²SCAN": 0.0, "PBEsol": 0.0, "LDA": 0.0, "HSE06": 0.0}], "agreement": {"margin": 2.0, "all methods": {"on_each_member's_sign": {"agree": 0, "disagree": 0, "too_close_to_tell": 4}, "on_each_pair's_order": {"agree": 0, "disagree": 0, "too_close_to_tell": 6}}, "r²SCAN against r²SCAN+rVV10": {"on_each_member's_sign": {"agree": 0, "disagree": 0, "too_close_to_tell": 4}, "on_each_pair's_order": {"agree": 0, "disagree": 0, "too_close_to_tell": 6}, "mean_difference": 0.0, "mean_absolute_difference_as_percent_of_the_mean_size": null, "mean_absolute_difference_in_changes_between_members_as_percent_of_their_mean_size": null}, "PBEsol against r²SCAN+rVV10": {"on_each_member's_sign": {"agree": 0, "disagree": 0, "too_close_to_tell": 4}, "on_each_pair's_order": {"agree": 0, "disagree": 0, "too_close_to_tell": 6}, "mean_difference": 0.0, "mean_absolute_difference_as_percent_of_the_mean_size": null, "mean_absolute_difference_in_changes_between_members_as_percent_of_their_mean_size": null}, "LDA against r²SCAN+rVV10": {"on_each_member's_sign": {"agree": 0, "disagree": 0, "too_close_to_tell": 4}, "on_each_pair's_order": {"agree": 0, "disagree": 0, "too_close_to_tell": 6}, "mean_difference": 0.0, "mean_absolute_difference_as_percent_of_the_mean_size": null, "mean_absolute_difference_in_changes_between_members_as_percent_of_their_mean_size": null}, "HSE06 against r²SCAN+rVV10": {"on_each_member's_sign": {"agree": 0, "disagree": 0, "too_close_to_tell": 4}, "on_each_pair's_order": {"agree": 0, "disagree": 0, "too_close_to_tell": 6}, "mean_difference": 0.0, "mean_absolute_difference_as_percent_of_the_mean_size": null, "mean_absolute_difference_in_changes_between_members_as_percent_of_their_mean_size": null}}}, {"quantity": "the polar phase's gap, in eV", "methods_and_checks": ["DFT, from structures that the learned potential PET-MAD proposed. Each semilocal functional has its own relaxations, and any other method is a single point on those of r²SCAN+rVV10. A film is a bulk cell, strained from its own composition's stress-free polar phase. The gap counts a defect's level. The nearest checks against measurements follow. The HSE06 gap, against a film of Hf0.5Zr0.5O2: 6% too high on 1 value (mark 10%). This met our marks."], "members": [{"member": "Si", "note": "No value, as the polar phase distorted past our own limits for counting it as that phase, or changed its variant."}, {"member": "Ge", "r²SCAN+rVV10": 4.4, "r²SCAN": 4.43, "PBEsol": 3.73, "LDA": 3.74, "HSE06": 5.55}, {"member": "Ce", "r²SCAN+rVV10": 2.38, "r²SCAN": 2.33, "PBEsol": 2.09, "LDA": 2.15, "HSE06": 3.99}, {"member": "Ti", "r²SCAN+rVV10": 3.4, "r²SCAN": 3.4, "PBEsol": 3.02, "LDA": 3.04, "HSE06": 4.67}, {"member": "Sn", "r²SCAN+rVV10": 4.31, "r²SCAN": 4.3, "PBEsol": 3.65, "LDA": 3.7, "HSE06": 5.42}], "agreement": {"margin": 0.03, "all methods": {"on_each_member's_sign": {"agree": 4, "disagree": 0}, "on_each_pair's_order": {"agree": 6, "disagree": 0}}, "r²SCAN against r²SCAN+rVV10": {"on_each_member's_sign": {"agree": 4, "disagree": 0}, "on_each_pair's_order": {"agree": 6, "disagree": 0}, "mean_difference": -0.0075, "mean_absolute_difference_as_percent_of_the_mean_size": 0.6, "mean_absolute_difference_in_changes_between_members_as_percent_of_their_mean_size": 3.6}, "PBEsol against r²SCAN+rVV10": {"on_each_member's_sign": {"agree": 4, "disagree": 0}, "on_each_pair's_order": {"agree": 6, "disagree": 0}, "mean_difference": -0.5, "mean_absolute_difference_as_percent_of_the_mean_size": 13.8, "mean_absolute_difference_in_changes_between_members_as_percent_of_their_mean_size": 20.4}, "LDA against r²SCAN+rVV10": {"on_each_member's_sign": {"agree": 4, "disagree": 0}, "on_each_pair's_order": {"agree": 6, "disagree": 0}, "mean_difference": -0.465, "mean_absolute_difference_as_percent_of_the_mean_size": 12.8, "mean_absolute_difference_in_changes_between_members_as_percent_of_their_mean_size": 22.1}, "HSE06 against r²SCAN+rVV10": {"on_each_member's_sign": {"agree": 4, "disagree": 0}, "on_each_pair's_order": {"agree": 6, "disagree": 0}, "mean_difference": 1.29, "mean_absolute_difference_as_percent_of_the_mean_size": 35.5, "mean_absolute_difference_in_changes_between_members_as_percent_of_their_mean_size": 23.2}}}, {"quantity": "the barrier to uniform reversal by the tetragonal structure, in meV per formula unit", "methods_and_checks": ["DFT, from structures that the learned potential PET-MAD proposed. Each semilocal functional has its own relaxations, and any other method is a single point on those of r²SCAN+rVV10. A film is a bulk cell, strained from its own composition's stress-free polar phase. A barrier is its top over the starting state, so it leaves out the larger climb from any lower structure on the way. Barriers have no measured values. The nearest checks against measurements follow, for r²SCAN+rVV10. The steepest slope of a uniform reversal's energy against its polarisation, on the route where it's least, against the coercive fields along c of (111) HfO2 films with Ce, Y or Zr: 7.7 times as large on 5 values (mark 50%). This missed our marks. Films switch by nuclei and moving walls."], "members": [{"member": "Si", "note": "No value, as the polar phase distorted past our own limits for counting it as that phase, or changed its variant."}, {"member": "Ge", "r²SCAN+rVV10": 34.6, "r²SCAN": 32.1, "PBEsol": 35.5, "LDA": 36.6, "HSE06": 29.8}, {"member": "Ce", "r²SCAN+rVV10": 53.1, "r²SCAN": 53.8, "PBEsol": 49.3, "LDA": 46.3, "HSE06": 50.8}, {"member": "Ti", "r²SCAN+rVV10": 60.7, "r²SCAN": 56.1, "PBEsol": 58.5, "LDA": 60.4, "HSE06": 55.2}, {"member": "Sn", "r²SCAN+rVV10": 60.7, "r²SCAN": 59.2, "PBEsol": 56.9, "LDA": 57.8, "HSE06": 55.7}], "agreement": {"margin": 2.0, "all methods": {"on_each_member's_sign": {"agree": 4, "disagree": 0}, "on_each_pair's_order": {"agree": 5, "disagree": 1}}, "r²SCAN against r²SCAN+rVV10": {"on_each_member's_sign": {"agree": 4, "disagree": 0}, "on_each_pair's_order": {"agree": 5, "disagree": 0, "too_close_to_tell": 1}, "mean_difference": -1.98, "mean_absolute_difference_as_percent_of_the_mean_size": 4.4, "mean_absolute_difference_in_changes_between_members_as_percent_of_their_mean_size": 19.7}, "PBEsol against r²SCAN+rVV10": {"on_each_member's_sign": {"agree": 4, "disagree": 0}, "on_each_pair's_order": {"agree": 5, "disagree": 0, "too_close_to_tell": 1}, "mean_difference": -2.23, "mean_absolute_difference_as_percent_of_the_mean_size": 5.1, "mean_absolute_difference_in_changes_between_members_as_percent_of_their_mean_size": 18.3}, "LDA against r²SCAN+rVV10": {"on_each_member's_sign": {"agree": 4, "disagree": 0}, "on_each_pair's_order": {"agree": 5, "disagree": 0, "too_close_to_tell": 1}, "mean_difference": -2.0, "mean_absolute_difference_as_percent_of_the_mean_size": 5.7, "mean_absolute_difference_in_changes_between_members_as_percent_of_their_mean_size": 33.8}, "HSE06 against r²SCAN+rVV10": {"on_each_member's_sign": {"agree": 4, "disagree": 0}, "on_each_pair's_order": {"agree": 5, "disagree": 0, "too_close_to_tell": 1}, "mean_difference": -4.4, "mean_absolute_difference_as_percent_of_the_mean_size": 8.4, "mean_absolute_difference_in_changes_between_members_as_percent_of_their_mean_size": 11.4}}}, {"quantity": "the barrier to uniform reversal across the cation planes, in meV per formula unit", "methods_and_checks": ["DFT, from structures that the learned potential PET-MAD proposed. Each semilocal functional has its own relaxations, and any other method is a single point on those of r²SCAN+rVV10. A film is a bulk cell, strained from its own composition's stress-free polar phase. A barrier is its top over the starting state, so it leaves out the larger climb from any lower structure on the way. Barriers have no measured values. The nearest checks against measurements follow, for r²SCAN+rVV10. The steepest slope of a uniform reversal's energy against its polarisation, on the route where it's least, against the coercive fields along c of (111) HfO2 films with Ce, Y or Zr: 7.7 times as large on 5 values (mark 50%). This missed our marks. Films switch by nuclei and moving walls."], "members": [{"member": "Si", "note": "No value, as the polar phase distorted past our own limits for counting it as that phase, or changed its variant."}, {"member": "Ge", "r²SCAN+rVV10": 164.8, "r²SCAN": 185.8, "PBEsol": 162.9, "LDA": 152.6, "HSE06": 203.3}, {"member": "Ce", "r²SCAN+rVV10": 148.6, "r²SCAN": 162.1, "PBEsol": 152.4, "LDA": 148.3, "HSE06": 181.0}, {"member": "Ti", "r²SCAN+rVV10": 138.0, "r²SCAN": 152.4, "PBEsol": 140.6, "LDA": 136.1, "HSE06": 169.0}, {"member": "Sn", "r²SCAN+rVV10": 149.9, "r²SCAN": 164.6, "PBEsol": 153.4, "LDA": 148.8, "HSE06": 182.8}], "agreement": {"margin": 2.0, "all methods": {"on_each_member's_sign": {"agree": 4, "disagree": 0}, "on_each_pair's_order": {"agree": 5, "disagree": 0, "too_close_to_tell": 1}}, "r²SCAN against r²SCAN+rVV10": {"on_each_member's_sign": {"agree": 4, "disagree": 0}, "on_each_pair's_order": {"agree": 5, "disagree": 0, "too_close_to_tell": 1}, "mean_difference": 15.9, "mean_absolute_difference_as_percent_of_the_mean_size": 10.6, "mean_absolute_difference_in_changes_between_members_as_percent_of_their_mean_size": 27.9}, "PBEsol against r²SCAN+rVV10": {"on_each_member's_sign": {"agree": 4, "disagree": 0}, "on_each_pair's_order": {"agree": 5, "disagree": 0, "too_close_to_tell": 1}, "mean_difference": 2.0, "mean_absolute_difference_as_percent_of_the_mean_size": 2.0, "mean_absolute_difference_in_changes_between_members_as_percent_of_their_mean_size": 22.0}, "LDA against r²SCAN+rVV10": {"on_each_member's_sign": {"agree": 4, "disagree": 0}, "on_each_pair's_order": {"agree": 5, "disagree": 0, "too_close_to_tell": 1}, "mean_difference": -3.88, "mean_absolute_difference_as_percent_of_the_mean_size": 2.6, "mean_absolute_difference_in_changes_between_members_as_percent_of_their_mean_size": 44.7}, "HSE06 against r²SCAN+rVV10": {"on_each_member's_sign": {"agree": 4, "disagree": 0}, "on_each_pair's_order": {"agree": 5, "disagree": 0, "too_close_to_tell": 1}, "mean_difference": 33.7, "mean_absolute_difference_as_percent_of_the_mean_size": 22.4, "mean_absolute_difference_in_changes_between_members_as_percent_of_their_mean_size": 28.2}}}, {"quantity": "the barrier on the lowest free path found, in meV per formula unit", "methods_and_checks": ["DFT, from structures that the learned potential PET-MAD proposed. Each semilocal functional has its own relaxations, and any other method is a single point on those of r²SCAN+rVV10. A film is a bulk cell, strained from its own composition's stress-free polar phase. A barrier is its top over the starting state, so it leaves out the larger climb from any lower structure on the way. On a free path the rows of atoms needn't reverse in step, so its barrier depends on the cell's size. The main method is r²SCAN+rVV10. The other methods have only the saddle that is highest in the main one. Barriers have no measured values. The nearest checks against measurements follow, for r²SCAN+rVV10. The steepest slope of a uniform reversal's energy against its polarisation, on the route where it's least, against the coercive fields along c of (111) HfO2 films with Ce, Y or Zr: 7.7 times as large on 5 values (mark 50%). This missed our marks. Films switch by nuclei and moving walls."], "members": [{"member": "Si", "note": "No value, as the polar phase distorted past our own limits for counting it as that phase, or changed its variant."}, {"member": "Ge", "r²SCAN+rVV10": 19.5, "r²SCAN": 17.8, "PBEsol": 20.4, "LDA": 19.2, "HSE06": 15.7}, {"member": "Ce", "r²SCAN+rVV10": 38.8, "r²SCAN": 39.8, "PBEsol": 36.2, "LDA": 38.6, "HSE06": 42.7}, {"member": "Ti", "r²SCAN+rVV10": 33.5, "r²SCAN": 35.2, "PBEsol": 30.1, "LDA": 31.9, "HSE06": 37.5}, {"member": "Sn", "r²SCAN+rVV10": 36.5, "r²SCAN": 38.1, "PBEsol": 33.4, "LDA": 35.2, "HSE06": 40.9}], "agreement": {"margin": 2.0, "all methods": {"on_each_member's_sign": {"agree": 4, "disagree": 0}, "on_each_pair's_order": {"agree": 5, "disagree": 0, "too_close_to_tell": 1}}, "r²SCAN against r²SCAN+rVV10": {"on_each_member's_sign": {"agree": 4, "disagree": 0}, "on_each_pair's_order": {"agree": 5, "disagree": 0, "too_close_to_tell": 1}, "mean_difference": 0.65, "mean_absolute_difference_as_percent_of_the_mean_size": 4.7, "mean_absolute_difference_in_changes_between_members_as_percent_of_their_mean_size": 17.7}, "PBEsol against r²SCAN+rVV10": {"on_each_member's_sign": {"agree": 4, "disagree": 0}, "on_each_pair's_order": {"agree": 6, "disagree": 0}, "mean_difference": -2.05, "mean_absolute_difference_as_percent_of_the_mean_size": 7.8, "mean_absolute_difference_in_changes_between_members_as_percent_of_their_mean_size": 22.0}, "LDA against r²SCAN+rVV10": {"on_each_member's_sign": {"agree": 4, "disagree": 0}, "on_each_pair's_order": {"agree": 6, "disagree": 0}, "mean_difference": -0.85, "mean_absolute_difference_as_percent_of_the_mean_size": 2.7, "mean_absolute_difference_in_changes_between_members_as_percent_of_their_mean_size": 8.5}, "HSE06 against r²SCAN+rVV10": {"on_each_member's_sign": {"agree": 4, "disagree": 0}, "on_each_pair's_order": {"agree": 5, "disagree": 0, "too_close_to_tell": 1}, "mean_difference": 2.13, "mean_absolute_difference_as_percent_of_the_mean_size": 12.5, "mean_absolute_difference_in_changes_between_members_as_percent_of_their_mean_size": 40.6}}}, {"quantity": "the polarisation that reverses by the tetragonal structure, in μC/cm²", "methods_and_checks": ["DFT, from structures that the learned potential PET-MAD proposed. Each semilocal functional has its own relaxations, and any other method is a single point on those of r²SCAN+rVV10. A film is a bulk cell, strained from its own composition's stress-free polar phase. The nearest checks against measurements follow, for r²SCAN+rVV10. The polarisation by the tetragonal route, against spontaneous ones inferred from Y-doped HfO2 films: 12% off on 3 values (mark 20%). This met our marks. That polarisation, against √3 times the remanent one of (111) HfO2 films with Ce, Y or Zr: 2.1 times as large on 5 values (mark 20%); the changes are 46% off; 2 of 2 go the right way. This missed our marks. A remanent value counts only the part of a film that is polar and switches."], "members": [{"member": "Si", "note": "No value, as the polar phase distorted past our own limits for counting it as that phase, or changed its variant."}, {"member": "Ge", "r²SCAN+rVV10": 44.8, "r²SCAN": 42.0, "PBEsol": 46.0, "LDA": 49.1}, {"member": "Ce", "r²SCAN+rVV10": 51.3, "r²SCAN": 49.2, "PBEsol": 51.6, "LDA": 53.5}, {"member": "Ti", "r²SCAN+rVV10": 53.5, "r²SCAN": 50.5, "PBEsol": 54.3, "LDA": 57.3}, {"member": "Sn", "r²SCAN+rVV10": 52.2, "r²SCAN": 49.6, "PBEsol": 52.8, "LDA": 55.4}], "agreement": {"margin": 0.3, "all methods": {"on_each_member's_sign": {"agree": 4, "disagree": 0}, "on_each_pair's_order": {"agree": 6, "disagree": 0}}, "r²SCAN against r²SCAN+rVV10": {"on_each_member's_sign": {"agree": 4, "disagree": 0}, "on_each_pair's_order": {"agree": 6, "disagree": 0}, "mean_difference": -2.62, "mean_absolute_difference_as_percent_of_the_mean_size": 5.2, "mean_absolute_difference_in_changes_between_members_as_percent_of_their_mean_size": 10.7}, "PBEsol against r²SCAN+rVV10": {"on_each_member's_sign": {"agree": 4, "disagree": 0}, "on_each_pair's_order": {"agree": 6, "disagree": 0}, "mean_difference": 0.725, "mean_absolute_difference_as_percent_of_the_mean_size": 1.4, "mean_absolute_difference_in_changes_between_members_as_percent_of_their_mean_size": 10.7}, "LDA against r²SCAN+rVV10": {"on_each_member's_sign": {"agree": 4, "disagree": 0}, "on_each_pair's_order": {"agree": 6, "disagree": 0}, "mean_difference": 3.38, "mean_absolute_difference_as_percent_of_the_mean_size": 6.7, "mean_absolute_difference_in_changes_between_members_as_percent_of_their_mean_size": 25.6}}}, {"quantity": "the polarisation that reverses across the cation planes, in μC/cm²", "methods_and_checks": ["DFT, from structures that the learned potential PET-MAD proposed. Each semilocal functional has its own relaxations, and any other method is a single point on those of r²SCAN+rVV10. A film is a bulk cell, strained from its own composition's stress-free polar phase. The nearest checks against measurements follow, for r²SCAN+rVV10. The polarisation by the tetragonal route, against spontaneous ones inferred from Y-doped HfO2 films: 12% off on 3 values (mark 20%). This met our marks. That polarisation, against √3 times the remanent one of (111) HfO2 films with Ce, Y or Zr: 2.1 times as large on 5 values (mark 20%); the changes are 46% off; 2 of 2 go the right way. This missed our marks. A remanent value counts only the part of a film that is polar and switches."], "members": [{"member": "Si", "note": "No value, as the polar phase distorted past our own limits for counting it as that phase, or changed its variant."}, {"member": "Ge", "r²SCAN+rVV10": 77.1, "r²SCAN": 79.2, "PBEsol": 76.1, "LDA": 75.1}, {"member": "Ce", "r²SCAN+rVV10": 68.7, "r²SCAN": 70.2, "PBEsol": 68.8, "LDA": 68.8}, {"member": "Ti", "r²SCAN+rVV10": 68.4, "r²SCAN": 70.7, "PBEsol": 67.9, "LDA": 67.0}, {"member": "Sn", "r²SCAN+rVV10": 69.0, "r²SCAN": 70.8, "PBEsol": 68.6, "LDA": 68.0}], "agreement": {"margin": 0.3, "all methods": {"on_each_member's_sign": {"agree": 4, "disagree": 0}, "on_each_pair's_order": {"agree": 3, "disagree": 2, "too_close_to_tell": 1}}, "r²SCAN against r²SCAN+rVV10": {"on_each_member's_sign": {"agree": 4, "disagree": 0}, "on_each_pair's_order": {"agree": 3, "disagree": 0, "too_close_to_tell": 3}, "mean_difference": 1.93, "mean_absolute_difference_as_percent_of_the_mean_size": 2.7, "mean_absolute_difference_in_changes_between_members_as_percent_of_their_mean_size": 10.2}, "PBEsol against r²SCAN+rVV10": {"on_each_member's_sign": {"agree": 4, "disagree": 0}, "on_each_pair's_order": {"agree": 4, "disagree": 0, "too_close_to_tell": 2}, "mean_difference": -0.45, "mean_absolute_difference_as_percent_of_the_mean_size": 0.7, "mean_absolute_difference_in_changes_between_members_as_percent_of_their_mean_size": 12.9}, "LDA against r²SCAN+rVV10": {"on_each_member's_sign": {"agree": 4, "disagree": 0}, "on_each_pair's_order": {"agree": 4, "disagree": 0, "too_close_to_tell": 2}, "mean_difference": -1.08, "mean_absolute_difference_as_percent_of_the_mean_size": 1.6, "mean_absolute_difference_in_changes_between_members_as_percent_of_their_mean_size": 25.4}}}]}